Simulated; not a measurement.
{"formula": "BaAl2Ge2", "space_group": "I4/mmm", "property": "surface energy and work function", "of": {"face": "(1 0 1)", "termination": "half a plane of Ba, with Al at 0.99 Å beneath it as cut"}, "method": {"name": "r²SCAN on a slab", "program": "dft", "known_error": "In our r²SCAN tests, work functions were 0.2 eV too low on average and up to 0.7 (37 faces of 16 crystals), and five elements' mean surface energies within 21% of measurement; compounds' are untested."}, "notes": ["The surface stress is rough: in our test on one face of a metal, it went from 0.8 to 1.9 N/m with the mesh and the thickness.", "The cut leaves half of one plane on each side, and a face that ends in a whole plane can have very different values.", "The cut breaks 13.4 Ba–Ge (3.50 Å), 6.7 Al–Al (2.93 Å), 6.7 Al–Ge (2.58 Å) and 6.7 Ba–Ba (4.15 Å) bonds per nm², for the two new faces together.", "The slab is bare and stoichiometric. A learned potential (PET-OMat) chose its cut and starting positions, from which r²SCAN relaxed it. A reconstruction may have been missed, and no other thickness was tried.", "The remaining notes are on the crystal's structure and ground state.", "A real form can lie above another if it is made at high pressure or temperature. DFT can also misrank two forms, as r²SCAN puts rutile above anatase, and hcp Co above bcc."], "structure": {"cell": {"a": 4.146, "c": 13.839}, "sites": [["Ba", "2a", 0, 0, 0], ["Al", "4d", 0, 0.5, 0.25], ["Ge", "4e", 0, 0, 0.3615]], "relaxed_in": "r²SCAN", "starting_structure": "a measured one from the Crystallography Open Database", "slab": {"atoms": 40, "thickness_A": 15.9, "surface_cell": {"a": 7.52, "b": 8.29, "gamma": 74.0}}}, "values": {"surface_energy_J_per_m2": 0.73, "work_function_eV": 2.53, "tensile_surface_stress_averaged_over_directions_N_per_m": 0.2, "outer_atoms_move_out_from_slab_middle_A": {"Ba": -0.36}}, "ground_state": {"method": "r²SCAN", "program": "dft", "energy_above_hull_meV_per_atom": 11, "magnetic_order": "none"}, "notes_on_the_results": {"notes": ["Another cut of this face gives 0.74 J/m².", "The remaining notes are on the crystal's structure and ground state.", "The crystal lies 11 meV per atom above another structure of this formula, a measured one (COD 1532737) in space group Pnma."]}, "run_times": {"this_property": ["The learned potential PET-OMat, first guess at the structure, which DFT may not use (5 atoms): 9 s on 4 vCPUs (AMD EPYC).", "The learned potential PET-OMat, screening and relaxations of candidate slabs, 3 runs (at most 112 atoms): from 31 s (1 face) to 3.0 min (12 faces) on 16 vCPUs (AMD EPYC), summing to 4.3 min.", "r²SCAN relaxation in a fixed cell, 4 runs (cell with vacuum): from 17 s (20 atoms, 49 k-points, 4 steps) to 63 s (40 atoms, 25 k-points, 6 steps) on 16 vCPUs (AMD EPYC), summing to 2.3 min.", "r²SCAN single point, 6 runs: from 16 s (10 atoms, 10×10×10 k-mesh) to 73 s (40 atoms, 56 k-points, cell with vacuum) on 16 vCPUs (AMD EPYC), summing to 3.9 min.", "r²SCAN single point, 2 runs (5 atoms): 76 s (1,848 k-points) and 78 s (1,904 k-points) on 4 vCPUs (AMD EPYC).", "Together these used 3.0 vCPU-hours.", "These runs were for 4 cuts of its faces together."]}}